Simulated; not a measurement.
{"formula": "LaZr2Zn", "space_group": "P4mm", "property": "orbital make-up of the electronic states", "method": {"name": "r²SCAN, with Löwdin's projections of the states", "program": "our DFT code", "known_error": "In our tests on 61 crystals, our DFT code and VASP agreed within 0.05 eV on a centre and 1 point on a share nine times in ten, but another choice of orbitals often changes a share by 10 to 60% of itself, and typically moves a centre by 0.1 eV, or by 0.3 for an early metal's d and 0.7 for a metal's p."}, "notes": ["Our DFT code projects the states on free atoms' orbitals, made orthogonal by Löwdin's method, and our own script averages over energy, so counts and shares are approximate.", "A shell's centre is the mean energy of the middle 80% of its filled states, over all its element's atoms, and its marks are the means around their 10% and 90% points. Its count includes its share of the bonds, so a formally empty shell has one too.", "In our tests against measurement (in arXiv:1505.05245 and arXiv:2007.11150), r²SCAN put the d states of Zn and Cd 1.6 to 3.2 eV too high.", "Energies are from the Fermi level, and states are counted down to −12 eV, or −17 for La 5d, Zr 4d and Zn 3d. A shell may have gaps between its marks, so its centre is a mean and needn't be a level. Weight in a distant band can pull a mark far out, and the centre too.", "Densities of states are of both spins, and are converged to about 5%, except beside narrow peaks and in dips. Those at the Fermi level are averaged over about 0.1 eV, so beside a steep edge they take in its tail.", "The rest of the states lies in shells that aren't named, such as most elements' outer s, or in no orbital, as between the atoms. Most metals' empty p shells aren't projected on, so their neighbours' counts and shares take in part of that weight.", "The d shell of La is wide enough to take in part of the neighbours' states, so its weight in the filled states and at the Fermi level can be too high.", "The f shell of La is empty in the free atom, so its count is mixed in from other states, and its weight in the filled states and at the Fermi level depends much on the projection."], "structure": {"cell": {"a": 3.313, "c": 8.868}, "sites": [["La", "1a", 0, 0, 0], ["Zr", "1a", 0, 0, 0.4461], ["Zr", "1b", 0.5, 0.5, 0.6807], ["Zn", "1b", 0.5, 0.5, 0.2522]], "relaxed_in": "r²SCAN", "starting_structure": "a calculated one from the Alexandria database"}, "values": {"filled_shells": {"La 5d": {"electrons_per_atom": 2.7, "centre_eV": -1.4, "lower_mark_eV": -4.0, "upper_mark_eV": -0.2}, "La 4f": {"electrons_per_atom": 0.2, "centre_eV": -0.84, "lower_mark_eV": -2.8, "upper_mark_eV": -0.1}, "Zr 4d": {"electrons_per_atom": 3.1, "centre_eV": -1.46, "lower_mark_eV": -3.1, "upper_mark_eV": -0.4}, "Zn 3d": {"electrons_per_atom": 9.9, "centre_eV": -7.35, "lower_mark_eV": -7.5, "upper_mark_eV": -7.2}}, "states_at_the_fermi_level_per_eV_per_atom": 1.15, "mean_states_per_eV_per_atom_in_ranges_from_the_fermi_level": {"−1.5 to 0 eV": 1.05, "−0.3 to 0 eV": 0.86, "0 to 0.3 eV": 1.12, "0 to 1.5 eV": 1.41}, "shares_at_the_fermi_level_percent": {"Zr 4d": 47, "La 5d": 30, "La 4f": 5, "the rest": 19}, "states_at_the_fermi_level_per_eV_per_atom_of_its_element": {"La 5d": 1.36, "La 4f": 0.21, "Zr 4d": 1.07, "Zn 3d": 0.017}}, "ground_state": {"method": "r²SCAN", "program": "our DFT code", "energy_above_hull_meV_per_atom": 108, "magnetic_order": "none"}, "notes_on_the_results": {"notes": ["Within 1.5 eV of the Fermi level the density of states, per eV and atom and averaged over about 0.1 eV, is highest (2.40) at +1.30 eV. Within 1.5 eV of the Fermi level it is lowest (0.67) at −0.40 eV."]}, "run_times": {"this_property": ["Our DFT code, r²SCAN single point with density of states (4 atoms, 484 k-points, 3,200-point k-mesh for the density of states): 51 s on 4 vCPUs (Intel Xeon)."]}}